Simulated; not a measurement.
{"formula": "TbPuPBr2", "space_group": "P3m1", "property": "orbital make-up of the electronic states", "method": {"name": "r²SCAN+rVV10, with Löwdin's projections of the states", "program": "our DFT code", "known_error": "In our tests on 61 crystals, our DFT code and VASP agreed within 0.05 eV on a centre and 1 point on a share nine times in ten, but another choice of orbitals often changes a share by 10 to 60% of itself, and typically moves a centre by 0.1 eV, or by 0.3 for an early metal's d and 0.7 for a metal's p."}, "notes": ["Our DFT code projects the states on free atoms' orbitals, made orthogonal by Löwdin's method, and our own script averages over energy, so counts and shares are approximate.", "A shell's centre is the mean energy of the middle 80% of its filled states, over all its element's atoms, and its marks are the means around their 10% and 90% points. Its count includes its share of the bonds, so a formally empty shell has one too.", "Energies are from the Fermi level, and states are counted down to −12 eV, or −17 for Tb 5d, Pu 6d, P 3p and Br 4p. A shell may have gaps between its marks, so its centre is a mean and needn't be a level. Weight in a distant band can pull a mark far out, and the centre too.", "In reality the 5f states of Pu are much changed by spin–orbit coupling and by correlation, which are left out, so their figures are only a rough guide.", "Densities of states are of both spins, and are converged to about 5%, except beside narrow peaks and in dips. Those at the Fermi level are averaged over about 0.1 eV, so beside a steep edge they take in its tail.", "The rest of the states lies in shells that aren't named, such as most elements' outer s, or in no orbital, as between the atoms. Most metals' empty p shells aren't projected on, so their neighbours' counts and shares take in part of that weight.", "The d shells of Tb and Pu are wide enough to take in part of the neighbours' states, so their weight in the filled states and at the Fermi level can be too high.", "These states are calculated without spin–orbit coupling, which would split Br 4p.", "The remaining notes are on the crystal's structure and ground state.", "Tb is calculated as trivalent, with its 4f electrons held in the core, so their moment and levels are left out. Its PAW file is pslibrary's, regenerated with an added f projector that was set by agreement with VASP.", "A partly filled 5f shell has several states in r²SCAN, and a calculation can end in one that is up to 0.1 eV per atom above the lowest, with another gap and another ranking of the magnetic orders. In our tests, r²SCAN's volumes for metals with moments on plutonium ran from 6% too small to 10% too large.", "The ground state's moments on plutonium are the spins alone, without the orbital moments that spin–orbit coupling brings. The real moments on plutonium, and their order, may be quite different, and in many such metals they vanish.", "DFT can miss strong correlation in the 5f bands of plutonium, so the real states at the Fermi level may be quite different.", "Without a U, r²SCAN+rVV10 can turn an insulating oxide or halide with moments into a metal.", "The ground state's values with spin–orbit coupling are our DFT code's without it, plus the changes that VASP finds in r²SCAN, since our DFT code can't add it with our PAW files that hold 4f electrons in the core.", "r²SCAN+rVV10 can give a metal moments that are too large, or that the real one lacks, and can choose the wrong order."], "caution": "The crystal's structure or ground state is in some doubt; see the notes after the results.", "structure": {"cell": {"a": 4.005, "c": 9.944}, "sites": [["Tb", "1a", 0, 0, 0], ["Pu", "1b", "1/3", "2/3", 0.3167], ["P", "1c", "2/3", "1/3", 0.1541], ["Br", "1a", 0, 0, 0.5058], ["Br", "1b", "1/3", "2/3", 0.8197]], "relaxed_in": "r²SCAN+rVV10", "starting_structure": "a calculated one from the Open Quantum Materials Database"}, "values": {"filled_shells": {"Tb 5d": {"electrons_per_atom": 2.0, "centre_eV": null, "lower_mark_eV": null, "upper_mark_eV": -0.5}, "Pu 6d": {"electrons_per_atom": 2.1, "centre_eV": null, "lower_mark_eV": null, "upper_mark_eV": -0.5}, "Pu 5f": {"electrons_per_atom": 5.4, "centre_eV": -0.96, "lower_mark_eV": -2.1, "upper_mark_eV": -0.2}, "P 3p": {"electrons_per_atom": 3.7, "centre_eV": -2.95, "lower_mark_eV": -4.3, "upper_mark_eV": -2.4}, "Br 4p": {"electrons_per_atom": 5.2, "centre_eV": -4.63, "lower_mark_eV": -5.6, "upper_mark_eV": -3.5}}, "states_at_the_fermi_level_per_eV_per_atom": 0.33, "mean_states_per_eV_per_atom_in_ranges_from_the_fermi_level": {"−1.5 to 0 eV": 0.79, "−0.3 to 0 eV": 0.82, "0 to 0.3 eV": 0.22, "0 to 1.5 eV": 0.48}, "shares_at_the_fermi_level_percent": {"Pu 5f": 55, "Tb 5d": 22, "Pu 6d": 16, "Br 4p": 3, "P 3p": 1, "the rest": 2}, "states_at_the_fermi_level_per_eV_per_atom_of_its_element": {"Tb 5d": 0.37, "Pu 6d": 0.26, "Pu 5f": 0.92, "P 3p": 0.02, "Br 4p": 0.025}}, "ground_state": {"method": "r²SCAN+rVV10", "program": "our DFT code", "energy_above_hull_meV_per_atom": 0, "magnetic_order_without_4f_moments": "ferromagnetic", "kind_of_order_is_decided_in_this_method": false}, "notes_on_the_results": {"notes": ["Part of Tb 5d lies far down, among the s bands, which pull its lower mark down to −10.3 eV, and can pull its centre too, which comes out at −3.82 eV, so neither is given as a value.", "Part of Pu 6d lies far down, among the s bands, which pull its lower mark down to −12.3 eV, and can pull its centre too, which comes out at −4.20 eV, so neither is given as a value.", "Within 1.5 eV of the Fermi level the density of states, per eV and atom and averaged over about 0.1 eV, is highest (2.17) at −1.05 eV. It stays above half of that from −1.18 to −0.93 eV. Within 1.5 eV of the Fermi level it is lowest (0.23) at +0.15 eV.", "The remaining notes are on the crystal's structure and ground state.", "The magnetic order is undecided, since the lowest states are too close to rank with confidence.", "Spin–orbit coupling takes the ground state's density of states at the Fermi level from 0.33 to 0.42 per eV per atom."]}, "run_times": {"this_property": ["Our DFT code, r²SCAN+rVV10 single point with density of states (5 atoms, 400 k-points, 2,527-point k-mesh for the density of states, spin-polarised): 72 s on 16 vCPUs (Intel Xeon)."]}}